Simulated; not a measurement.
{"formula": "Zr4W2Al3C3", "space_group": "C2/c", "property": "electric field gradients and quadrupole couplings", "method": {"name": "r²SCAN", "program": "dft", "known_error": "In our tests on 74 crystals, 83 quadrupole couplings of various elements lay typically 10% from the measured ones, and within 25% four times in five, though small ones can be far off."}, "notes": ["The gradients are for atoms at rest. Vzz is the tensor's principal value of largest size. A coupling is the size of eQVzz/h, for the isotope's tabulated quadrupole moment Q (Stone, IAEA, INDC(NDS)-0833, 2021). A site's number counts its element's sites in the structure's order.", "Spin–orbit coupling is left out, which can move the gradients at and beside W. In our tests it moved some heavy elements' by next to nothing, and Bi's in Bi₂Se₃ by over half.", "We haven't compared a gradient at W with measurement, so the known error doesn't cover it."], "caution": "Some of these results are doubtful; see the notes after them.", "structure": {"cell": {"a": 9.599, "b": 5.554, "c": 14.266, "beta": 103.18}, "sites": [["Zr", "8f", 0.1152, 0.0793, 0.0959], ["Zr", "8f", 0.2158, 0.0869, 0.4041], ["W", "8f", 0.0603, 0.413, 0.9201], ["Al", "4e", 0, 0.8642, 0.25], ["Al", "8f", 0.1406, 0.4441, 0.2485], ["C", "4c", 0.25, 0.25, 0], ["C", "8f", 0.0806, 0.2581, 0.5]], "relaxed_in": "r²SCAN", "starting_structure": "a calculated one from the Open Quantum Materials Database"}, "values": {"sites": {"Zr1": {"Vzz_1e21_V_per_m2": 2.79, "asymmetry": 0.87, "isotope": "91Zr", "quadrupole_coupling_size_MHz": 11.9, "highest_NQR_line_MHz": 3.21}, "Zr2": {"Vzz_1e21_V_per_m2": 2.61, "asymmetry": 0.74, "isotope": "91Zr", "quadrupole_coupling_size_MHz": 11.1, "highest_NQR_line_MHz": 3.07}, "W": {"Vzz_1e21_V_per_m2": -3.64, "asymmetry": 0.12}, "Al1": {"Vzz_1e21_V_per_m2": -4.01, "asymmetry": 0.71, "Vzz_axis": "at 90° to its shortest bond (to Al)", "isotope": "27Al", "quadrupole_coupling_size_MHz": 14.2, "highest_NQR_line_MHz": 3.95}, "Al2": {"Vzz_1e21_V_per_m2": -4.06, "asymmetry": 0.65, "Vzz_axis": "at 89° to its shortest bond (to Al)", "isotope": "27Al", "quadrupole_coupling_size_MHz": 14.4, "highest_NQR_line_MHz": 4.03}, "C1": {"Vzz_1e21_V_per_m2": -0.54, "asymmetry": 0.75}, "C2": {"Vzz_1e21_V_per_m2": 0.36, "asymmetry": 0.48}}}, "ground_state": {"method": "r²SCAN", "program": "dft", "energy_above_hull_meV_per_atom": 75, "magnetic_order": "none"}, "notes_on_the_results": {"notes": ["By Löwdin's projections, Al1's p orbital along the axis of Vzz holds 0.98 electrons, and the two across it 0.70 each on average; Al2's p orbital along the axis of Vzz holds 0.99 electrons, and the two across it 0.69 each on average. These counts move charge from anions to cations, so they compare only between sites with like neighbours, and to about 0.03 electron. In our tests such counts followed large changes of a gradient, but not always those of about 10%.", "At Zr1, Zr2, W, C1 and C2, a coarser mesh of k-points may change the gradient by up to a quarter, or by 0.04 × 10²¹ V/m² where it is small.", "Where the asymmetry is near 1, Vzz's sign and axis say little."]}, "run_times": {"this_property": ["r²SCAN single point with electric field gradients, 2 runs (24 atoms): 23 s (243 k-points) and 46 s (576 k-points) on 16 vCPUs (Intel Xeon).", "r²SCAN single point (24 atoms, 243 k-points): 44 s on 16 vCPUs (Intel Xeon).", "Together these used 30 vCPU-minutes."]}}